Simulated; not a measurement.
{"formula": "CaV4O8", "space_group": "Cm", "property": "Bader charges", "method": {"name": "r²SCAN+U (U = 1 eV on V), with Bader's analysis of the density", "program": "our DFT code", "known_error": "In our tests on over 100 crystals, our DFT code's and VASP's mean charges of an element differed by 0.01 e in the median, and by about 0.3 e at most, in perchlorates, where our DFT code's match a calculation with all the electrons."}, "notes": ["Sites are numbered by element in the order of the structure's list, and are given only where an element's atoms differ by 0.05 e or more.", "A Bader charge is not an oxidation state: in a salt it's usually smaller, and in an alloy it also counts how the atoms share the space.", "Our own script averages the atoms' charges, and gives any maximum of the density on a bond between two like atoms of a non-metal or metalloid to those atoms.", "The remaining notes are on the crystal's structure and ground state.", "In our tests on oxides, the gap in r²SCAN with a U missed measured ones by 0.5 eV on average, and was about as often too wide as too narrow.", "r²SCAN+U can choose the wrong magnetic order, or give one to a crystal that really has none."], "caution": "The crystal's structure or ground state is in some doubt; see the notes after the results.", "structure": {"cell": {"a": 13.372, "b": 3.05, "c": 9.627, "beta": 132.2}, "sites": [["Ca", "2a", 0, 0, 0], ["V", "2a", 0.0711, 0, 0.7315], ["V", "2a", 0.2614, 0, 0.4063], ["V", "2a", 0.576, 0, 0.421], ["V", "2a", 0.7708, 0, 0.0886], ["O", "2a", 0.2099, 0, 0.5372], ["O", "2a", 0.2714, 0, 0.9575], ["O", "2a", 0.2433, 0, 0.1955], ["O", "2a", 0.5843, 0, 0.6204], ["O", "2a", 0.5657, 0, 0.8818], ["O", "2a", 0.6105, 0, 0.247], ["O", "2a", 0.8758, 0, 0.529], ["O", "2a", 0.9507, 0, 0.282]], "relaxed_in": "r²SCAN+U (U = 1 eV on V)", "starting_structure": "a calculated one from the Materials Project"}, "values": {"mean_charges_e": {"Ca": 1.6, "V": 2.08, "O": -1.24}, "charges_of_unlike_sites_e": {"V1": 1.99, "V2": 2.18, "V3": 2.03, "V4": 2.12, "O1": -1.16, "O2": -1.27, "O3": -1.23, "O4": -1.19, "O5": -1.37, "O6": -1.34, "O7": -1.18, "O8": -1.18}, "mean_basin_volumes_Å3": {"Ca": 13.8, "V": 7.4, "O": 12.8}}, "ground_state": {"method": "r²SCAN+U", "program": "our DFT code", "energy_above_hull_meV_per_atom": 99, "magnetic_order": "antiferromagnetic", "kind_of_order_is_decided_in_this_method": false}, "notes_on_the_results": {"notes": ["The remaining notes are on the crystal's structure and ground state.", "The crystal's relaxation moved far from the starting structure."]}, "run_times": {"this_property": ["Our DFT code, r²SCAN+U single point with Bader charges (26 atoms, 150 k-points, spin-polarised): 80 s on 16 vCPUs (AMD EPYC)."]}}